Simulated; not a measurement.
{"formula": "Li2MgUS4", "space_group": "P2/m", "property": "electric field gradients and quadrupole couplings", "method": {"name": "r²SCAN", "program": "dft", "known_error": "In our tests on 74 crystals, none a known magnet or with a U, 83 quadrupole couplings lay typically 10% from the measured ones, but small ones can be far off, and in four salts with nearly degenerate d orbitals Fe's Mössbauer splittings were mostly 1.6 to 3 times too large."}, "notes": ["The gradients are for atoms at rest. Vzz is the tensor's principal value of largest size. A coupling is the size of eQVzz/h, for the isotope's tabulated quadrupole moment Q (Stone, IAEA, INDC(NDS)-0833, 2021). A site's number counts its element's sites in the structure's order.", "Spin–orbit coupling is left out, which can move the gradients at and beside U. In our tests it moved some heavy elements' by next to nothing, and Bi's in Bi₂Se₃ by over half.", "The gradients are those of the magnetic state, whose order, uneven filling of the orbitals or slight distortion can give a site a gradient or an asymmetry that the structure's symmetry forbids. Where it makes a site's atoms differ, the largest is given. An NQR line leaves out the hyperfine field of that order, which would split it.", "The remaining notes are on the crystal's structure and ground state.", "A partly filled 5f shell has several states in r²SCAN, and a calculation can end in one that is up to 0.1 eV per atom above the lowest, with another gap and another ranking of the magnetic orders.", "The ground state's moments on uranium are the spins alone, without the orbital moments that spin–orbit coupling brings. The real moments on uranium, and their order, may be quite different, or they may vanish.", "r²SCAN puts the filled 5f levels of uranium too high and the empty ones too low, so the real gap may be much wider than r²SCAN's.", "r²SCAN can choose the wrong magnetic order, or give one to a crystal that really has none."], "caution": "The crystal's structure or ground state is in some doubt; see the notes after the results.", "structure": {"cell": {"a": 6.503, "b": 3.884, "c": 6.504, "beta": 108.99}, "sites": [["Li", "1a", 0, 0, 0], ["Li", "1e", 0.5, 0.5, 0], ["Mg", "1f", 0, 0.5, 0.5], ["U", "1g", 0.5, 0, 0.5], ["S", "2m", 0.2406, 0, 0.7396], ["S", "2n", 0.2451, 0.5, 0.2481]], "relaxed_in": "r²SCAN", "starting_structure": "a calculated one from the Alexandria database"}, "values": {"sites": {"Li1": {"Vzz_1e21_V_per_m2": -0.031, "asymmetry": 0.69, "isotope": "7Li", "quadrupole_coupling_size_MHz": 0.03, "highest_NQR_line_MHz": 0.016}, "Li2": {"Vzz_1e21_V_per_m2": 0.012, "asymmetry": 0.24, "isotope": "7Li", "quadrupole_coupling_size_MHz": 0.012, "highest_NQR_line_MHz": 0.006}, "Mg": {"Vzz_1e21_V_per_m2": 0.143, "asymmetry": 0.64, "Vzz_axis": "at 77° to its shortest bond (to S)", "isotope": "25Mg", "quadrupole_coupling_size_MHz": 0.688, "highest_NQR_line_MHz": 0.193}, "U": {"Vzz_1e21_V_per_m2": null}, "S1": {"Vzz_1e21_V_per_m2": -2.27, "asymmetry": 0.6, "isotope": "33S", "quadrupole_coupling_size_MHz": 3.82, "highest_NQR_line_MHz": 2.02}, "S2": {"Vzz_1e21_V_per_m2": 1.77, "asymmetry": 0.35, "isotope": "33S", "quadrupole_coupling_size_MHz": 2.96, "highest_NQR_line_MHz": 1.51}}}, "ground_state": {"method": "r²SCAN", "program": "dft", "energy_above_hull_meV_per_atom": 15, "magnetic_order": "ferromagnetic", "kind_of_order_is_decided_in_this_method": false}, "notes_on_the_results": {"notes": ["In 10²¹ V/m², Vzz comes out as +13.0 (asymmetry 0.04) at U. That isn't given as a value, since the f shell may be partly filled, and this calculation can't be relied on for which of its orbitals are filled.", "The remaining notes are on the crystal's structure and ground state.", "The magnetic order is undecided, since the lowest states are too close to rank with confidence.", "The gap depends on the order: in r²SCAN and on the same k-points, another state, with opposed spins and no net moment, has a gap that is 0.15 eV wider.", "The magnetic order is in doubt, since the runs that ranked the orders may have filled the orbitals differently."]}, "run_times": {"this_property": ["r²SCAN single point with electric field gradients (8 atoms, 240 k-points, spin-polarised): 2.4 min on 16 vCPUs (Intel Xeon)."]}}